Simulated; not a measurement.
{"formula": "Sr2PbUS6", "space_group": "R3", "property": "spin–orbit splittings at the band edges", "method": {"name": "r²SCAN with spin–orbit coupling", "program": "dft", "known_error": "In our tests on 11 semiconductors with no atom heavier than tellurium, r²SCAN's split-off energies were typically 5% under the measured ones (in Carrier and Wei, arXiv:cond-mat/0403409), while its gaps are usually too narrow, and its spin splittings have had only one test against measurement (Sakano et al., arXiv:1205.3005)."}, "notes": ["The bands, and so the gap, were made self-consistent with spin–orbit coupling, with no atom moved.", "Coordinates of k are in the reciprocal axes of the conventional cell.", "The remaining notes are on the crystal's structure and ground state.", "Without spin–orbit coupling, the gap in r²SCAN+rVV10 of a compound of Pb, Bi or Po can be far wider than the real one, as it is in PbTe and Bi₂Te₃.", "With spin–orbit coupling a gap in r²SCAN+rVV10 is usually too narrow, so it needn't be nearer the real one than the gap without."], "caution": "Some of these results are doubtful; see the notes after them.", "values": {"r²SCAN_gap_without_the_coupling_eV": 0.66, "r²SCAN_gap_with_the_coupling_eV": 0.46, "valence_top_at": "near k = (0, 0, 0.06)", "conduction_bottom_at": "near k = (0.08, 0.33, 1.25)", "valence_spin_splitting_meV": 8, "valence_spin_splitting_coefficient_α_eV_Å": 0.2, "conduction_spin_splitting_meV": 53, "conduction_spin_splitting_coefficient_α_eV_Å": 0.23}, "structure": {"cell": {"a": 7.243, "c": 18.287}, "sites": [["Sr", "3a", 0, 0, 0], ["Sr", "3a", 0, 0, 0.4883], ["Pb", "3a", 0, 0, 0.2115], ["U", "3a", 0, 0, 0.702], ["S", "9b", 0.0128, 0.3998, 0.4435], ["S", "9b", 0.0694, 0.6946, 0.2826]], "relaxed_in": "r²SCAN+rVV10", "starting_structure": "a calculated one from the Alexandria database"}, "ground_state": {"method": "r²SCAN+rVV10", "program": "dft", "energy_above_hull_meV_per_atom": 85, "magnetic_order": "none"}, "notes_on_the_results": {"notes": ["r²SCAN's gap with the coupling, 0.46 eV, is well under HSE06's with spin–orbit coupling, 1.05, which can make the spin splittings many times too large.", "Without the coupling, neither edge is a threefold level that lies clear of the other bands, so no split-off energy is given.", "Spins at the valence edge: the band's two branches lie 8.4 meV apart. The edge lies 0.021 Å⁻¹ from Γ, where time reversal makes them meet, and 1.5 meV higher than the band there. Near Γ they part by 2αk, with a linear coefficient α of 0.20 eV Å along [0 0 1] and 0.09 across it. The spins mix Rashba's pattern with a radial one. Their component along any one axis makes up at most 71% of their squared length, with each direction of k weighted by its splitting squared. Rashba's pattern makes up 28% of the spins' squared length, with the same weights.", "Spins at the conduction edge: the band's two branches lie 53 meV apart. The edge lies 0.168 Å⁻¹ from the zone-boundary point k = (0, 0.5, 1), where time reversal makes them meet, and 16 meV lower than the band there. Near that point they part by 2αk, with a linear coefficient α of 0.23 eV Å roughly along [1 3 −1], 0.11 roughly along [3 −3 −2], and next to nothing at right angles to both. The spins point towards the point or away from it, in a radial pattern, one way where k lies roughly along [2 1 0] and the other way where it lies across that. Their component along any one axis makes up at most 67% of their squared length, with each direction of k weighted by its splitting squared. The points that are equivalent to it, or nearly, have other axes, and over them all the share is 34%. Rashba's pattern makes up 14% of the spins' squared length, with the same weights."]}, "run_times": {"this_property": ["r²SCAN single point, 2 runs (10 atoms): 17 s (50 k-points) and 24 s (5×5×5 k-mesh) on 4 vCPUs (Intel Xeon).", "r²SCAN single point with band energies (10 atoms, 98 k-points, bands at 89 k-points): 12 s on 16 vCPUs (Intel Xeon).", "r²SCAN single point with band energies (10 atoms, 98 k-points, bands at 31 k-points): 24 s on 4 vCPUs (Intel Xeon).", "r²SCAN+SOC single point with band energies (10 atoms, 4×4×4 k-mesh, with a search for the band edges over many further k-points): 40 s on 16 vCPUs (Intel Xeon).", "Together these used 18 vCPU-minutes."]}}